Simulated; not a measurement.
{"series": "Al(CH3CH(CH2)CH3)3Br* → Al(CH3CH(CH2)CH3)2Br* + CH3CH(CH2)CH3* (CH3CH(CH2)CH3 is isobutyl, C4H9), on the clean faces of conductors", "what_changes": "the face", "about": "These values are gathered from the members' own records, and the series may have further members that aren't given here. A pair of members is compared in the methods that have both. The methods disagree on it if two put it in opposite orders, each by more than any stated margin, and it's otherwise too close to tell if one is within that margin. Signs are counted likewise. A percentage is null where the mean size is within the margin. Agreement between methods doesn't show that they're right.", "quantities": [{"quantity": "the reaction's energy, in eV", "methods_and_checks": ["Plane-wave PAW DFT. rev-vdW-DF2 made the structures and vibrations, from starts that learned potentials proposed, and r²SCAN+rVV10, optB88-vdW and RPBE are single points on those structures. optB88-vdW is close kin to rev-vdW-DF2, so their agreement shows little, and RPBE has no dispersion, so it binds large fragments too weakly. A star marks what is adsorbed. Each fragment is alone in its cell on a clean face, where a film that grows is crowded and rough. Energies are electronic, with no zero-point energy unless they say so. Against 9 binding energies of H, O and small molecules on Ru, Rh and Ir, derived from measurements, the mean absolute error was 0.33 eV (29% of the mean size) in rev-vdW-DF2, 0.49 (43%) in r²SCAN+rVV10, 0.33 (29%) in optB88-vdW and 0.29 (25%) in RPBE. In rev-vdW-DF2, all of them were too strong. RPBE's error is mostly that of NH₃ and two alkanes, which it binds too weakly or not at all. In rev-vdW-DF2, 7 differences between them of over 0.2 eV (0.61 on average) were 25% off, and 100% had the right sign. So rev-vdW-DF2 missed our pass mark (0.2 eV and 25%, with differences under 50% off and 85% right in sign). Trends between faces are barely tested. No measured case had a halogen, a precursor or a large ligand, or was on Mo or a compound. In all 26 whole reactions that were checked against tabulated enthalpies (of metal halides, carbonyls and RuO₄), all four methods put the way from the gaseous precursor to the film too far uphill, by a mean 1.6 to 1.9 eV a molecule (47% to 57% of the mean size). Their spread doesn't show this error, and how it's shared among the steps is unknown."], "members": [{"member": "Al₃Sc(111)", "rev-vdW-DF2": -0.62, "r²SCAN+rVV10": -0.68, "optB88-vdW": -0.5, "RPBE": -0.62}, {"member": "Al₃Ta(110)", "rev-vdW-DF2": -0.54, "r²SCAN+rVV10": -0.61, "optB88-vdW": -0.39, "RPBE": -0.26}, {"member": "Al₃Ti(110)", "rev-vdW-DF2": -0.3, "r²SCAN+rVV10": -0.39, "optB88-vdW": -0.13, "RPBE": -0.22}, {"member": "D0₂₃-ZrAl₃(110)", "rev-vdW-DF2": -0.61, "r²SCAN+rVV10": -0.64, "optB88-vdW": -0.44, "RPBE": -0.38}, {"member": "γ-TiAl(110)", "rev-vdW-DF2": -0.32, "r²SCAN+rVV10": -0.37, "optB88-vdW": -0.17, "RPBE": -0.17}], "agreement": {"margin": 0.05, "all methods but RPBE": {"on_each_member's_sign": {"agree": 5, "disagree": 0}, "on_each_pair's_order": {"agree": 7, "disagree": 0, "too_close_to_tell": 3}}, "all methods": {"on_each_member's_sign": {"agree": 5, "disagree": 0}, "on_each_pair's_order": {"agree": 6, "disagree": 0, "too_close_to_tell": 4}}, "r²SCAN+rVV10 against rev-vdW-DF2": {"on_each_member's_sign": {"agree": 5, "disagree": 0}, "on_each_pair's_order": {"agree": 7, "disagree": 0, "too_close_to_tell": 3}, "mean_difference": -0.06, "mean_absolute_difference_as_percent_of_the_mean_size": 12.6, "mean_absolute_difference_in_changes_between_members_as_percent_of_their_mean_size": 15.1}, "optB88-vdW against rev-vdW-DF2": {"on_each_member's_sign": {"agree": 5, "disagree": 0}, "on_each_pair's_order": {"agree": 7, "disagree": 0, "too_close_to_tell": 3}, "mean_difference": 0.152, "mean_absolute_difference_as_percent_of_the_mean_size": 31.8, "mean_absolute_difference_in_changes_between_members_as_percent_of_their_mean_size": 12.9}, "RPBE against rev-vdW-DF2": {"on_each_member's_sign": {"agree": 5, "disagree": 0}, "on_each_pair's_order": {"agree": 7, "disagree": 0, "too_close_to_tell": 3}, "mean_difference": 0.148, "mean_absolute_difference_as_percent_of_the_mean_size": 31.0, "mean_absolute_difference_in_changes_between_members_as_percent_of_their_mean_size": 76.3}}}, {"quantity": "the barrier, as the rise from the reactants to the highest of them, the top and the products, in eV", "methods_and_checks": ["Plane-wave PAW DFT. rev-vdW-DF2 made the structures and vibrations, from starts that learned potentials proposed, and r²SCAN+rVV10, optB88-vdW and RPBE are single points on those structures. optB88-vdW is close kin to rev-vdW-DF2, so their agreement shows little, and RPBE has no dispersion, so it binds large fragments too weakly. A star marks what is adsorbed. Each fragment is alone in its cell on a clean face, where a film that grows is crowded and rough. Energies are electronic, with no zero-point energy unless they say so. Against 15 barriers of small molecules on Ru, Rh, Ir and NiAl, derived from measurements (three are those of functionals that match molecular beams, one of them RPBE), the mean absolute error was 0.41 eV (46% of the mean size) in rev-vdW-DF2, 0.50 (55%) in r²SCAN+rVV10, 0.35 (39%) in optB88-vdW and 0.16 (18%) in RPBE. On average rev-vdW-DF2 put the 7 from the gas 0.56 eV (77%) too low, the 5 splittings on the surface 0.29 eV (31%) too low and the 3 recombinations 0.28 eV (22%) too high. In rev-vdW-DF2, 29 differences between them of over 0.2 eV (0.87 on average) were 58% off, and 86% had the right sign. So rev-vdW-DF2 missed our pass mark (0.2 eV and 25%, with differences under 50% off and 85% right in sign). RPBE met it. Trends between faces are barely tested. No measured case had a halogen, a precursor or a large ligand, or was on Mo or a silicide. In all 26 whole reactions that were checked against tabulated enthalpies (of metal halides, carbonyls and RuO₄), all four methods put the way from the gaseous precursor to the film too far uphill, by a mean 1.6 to 1.9 eV a molecule (47% to 57% of the mean size). Their spread doesn't show this error, and how it's shared among the steps is unknown."], "members": [{"member": "Al₃Sc(111)", "rev-vdW-DF2": 0.59, "r²SCAN+rVV10": 0.57, "optB88-vdW": 0.61, "RPBE": 0.39}, {"member": "Al₃Ta(110)", "note": "On the lowest proposed path DFT couldn't converge this step's saddle, so the barrier is only an estimate, which may be too high or too low.", "rev-vdW-DF2": 0.45, "r²SCAN+rVV10": 0.51, "optB88-vdW": 0.42, "RPBE": 0.52}, {"member": "Al₃Ti(110)", "note": "On the lowest proposed path DFT couldn't converge this step's saddle, so the barrier is only an estimate, which may be too high or too low.", "rev-vdW-DF2": 0.45, "r²SCAN+rVV10": 0.5, "optB88-vdW": 0.43, "RPBE": 0.64}, {"member": "D0₂₃-ZrAl₃(110)", "note": "On the lowest proposed path DFT couldn't converge this step's saddle, so the barrier is only an estimate, which may be too high or too low.", "rev-vdW-DF2": 0.3, "r²SCAN+rVV10": 0.36, "optB88-vdW": 0.3, "RPBE": 0.23}, {"member": "γ-TiAl(110)", "note": "In DFT a rough band between a minimum of the reactants and one of the products showed no saddle above both, so the top is the highest minimum on it.", "rev-vdW-DF2": 0.45, "r²SCAN+rVV10": 0.55, "optB88-vdW": 0.43, "RPBE": 0.49}], "agreement": {"margin": 0.05, "all methods but RPBE": {"on_each_member's_sign": {"agree": 5, "disagree": 0}, "on_each_pair's_order": {"agree": 6, "disagree": 0, "too_close_to_tell": 4}}, "all methods": {"on_each_member's_sign": {"agree": 5, "disagree": 0}, "on_each_pair's_order": {"agree": 4, "disagree": 3, "too_close_to_tell": 3}}, "r²SCAN+rVV10 against rev-vdW-DF2": {"on_each_member's_sign": {"agree": 5, "disagree": 0}, "on_each_pair's_order": {"agree": 6, "disagree": 0, "too_close_to_tell": 4}, "mean_difference": 0.05, "mean_absolute_difference_as_percent_of_the_mean_size": 12.9, "mean_absolute_difference_in_changes_between_members_as_percent_of_their_mean_size": 43.1}, "optB88-vdW against rev-vdW-DF2": {"on_each_member's_sign": {"agree": 5, "disagree": 0}, "on_each_pair's_order": {"agree": 7, "disagree": 0, "too_close_to_tell": 3}, "mean_difference": -0.01, "mean_absolute_difference_as_percent_of_the_mean_size": 4.0, "mean_absolute_difference_in_changes_between_members_as_percent_of_their_mean_size": 20.7}, "RPBE against rev-vdW-DF2": {"on_each_member's_sign": {"agree": 5, "disagree": 0}, "on_each_pair's_order": {"agree": 4, "disagree": 3, "too_close_to_tell": 3}, "mean_difference": 0.006, "mean_absolute_difference_as_percent_of_the_mean_size": 25.4, "mean_absolute_difference_in_changes_between_members_as_percent_of_their_mean_size": 158.6}}}]}